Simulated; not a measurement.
{"formula": "Zr2Fe3Ni4", "space_group": "C2/m", "property": "Bader charges", "method": {"name": "r²SCAN, with Bader's analysis of the density", "program": "our DFT code", "known_error": "In our tests on over 100 crystals, our DFT code's and VASP's mean charges of an element differed by 0.01 e in the median, and by about 0.3 e at most, in perchlorates, where our DFT code's match a calculation with all the electrons."}, "notes": ["A Bader charge is not an oxidation state: in a salt it's usually smaller, and in an alloy it also counts how the atoms share the space.", "Our own script averages the atoms' charges, and gives any maximum of the density on a bond between two like atoms of a non-metal or metalloid to those atoms.", "Electrons between the atoms, as in an electride, count as an atom's unless the density has a maximum there.", "The remaining notes are on the crystal's structure and ground state.", "r²SCAN puts the magnetic metals Cr, Fe and Co too low in energy beside many of their compounds, so one that has been made can seem unstable, most of all where that element is among its competing phases.", "r²SCAN can give a metal moments that are too large, or that the real one lacks, and can choose the wrong order."], "caution": "The crystal's structure or ground state is in some doubt; see the notes after the results.", "structure": {"cell": {"a": 4.716, "b": 8.327, "c": 6.417, "beta": 108.35}, "sites": [["Zr", "4i", 0.3751, 0, 0.7181], ["Fe", "2a", 0, 0, 0], ["Fe", "4e", 0.25, 0.25, 0], ["Ni", "8j", 0.1425, 0.1649, 0.3404]], "relaxed_in": "r²SCAN", "starting_structure": "a calculated one, made by putting other elements into a structure from the Materials Project or the Crystallography Open Database and relaxing it with the learned potential PET-OMat"}, "values": {"mean_charges_e": {"Zr": 1.58, "Fe": -0.2, "Ni": -0.64}, "mean_basin_volumes_Å3": {"Zr": 13.3, "Fe": 12.5, "Ni": 13.9}}, "ground_state": {"method": "r²SCAN", "program": "our DFT code", "energy_above_hull_meV_per_atom": 57, "magnetic_order": "ferromagnetic", "kind_of_order_is_decided_in_this_method": false}, "notes_on_the_results": {"notes": ["The remaining notes are on the crystal's structure and ground state.", "The magnetic order is undecided, since the lowest states are too close to rank with confidence."]}, "run_times": {"this_property": ["Our DFT code, r²SCAN single point with Bader charges (9 atoms, 768 k-points, spin-polarised): 58 s on 16 vCPUs (AMD EPYC)."]}}